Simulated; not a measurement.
{"formula": "NiRh4", "space_group": "Immm", "property": "orbital make-up of the electronic states", "method": {"name": "r²SCAN, with Löwdin's projections of the states", "program": "our DFT code", "known_error": "In our tests on 61 crystals, our DFT code and VASP agreed within 0.05 eV on a centre and 1 point on a share nine times in ten, but another choice of orbitals often changes a share by 10 to 60% of itself, and typically moves a centre by 0.1 eV, or by 0.3 for an early metal's d and 0.7 for a metal's p."}, "notes": ["Our DFT code projects the states on free atoms' orbitals, made orthogonal by Löwdin's method, and our own script averages over energy, so counts and shares are approximate.", "A shell's centre is the mean energy of the middle 80% of its filled states, over all its element's atoms, and its marks are the means around their 10% and 90% points. Its count includes its share of the bonds, so a formally empty shell has one too.", "Energies are from the Fermi level, and states are counted down to −12 eV. A shell may have gaps between its marks, so its centre is a mean and needn't be a level. Weight in a distant band can pull a mark far out, and the centre too.", "Densities of states are of both spins, and are converged to about 5%, except beside narrow peaks and in dips. Those at the Fermi level are averaged over about 0.1 eV, so beside a steep edge they take in its tail.", "The rest of the states lies in shells that aren't named, such as most elements' outer s, or in no orbital, as between the atoms. Most metals' empty p shells aren't projected on, so their neighbours' counts and shares take in part of that weight.", "The remaining notes are on the crystal's structure and ground state.", "Another structure of this formula, one from Alexandria in space group I4/m, lies 5 meV per atom below the crystal.", "r²SCAN can give a metal moments that are too large, or that the real one lacks, and can choose the wrong order."], "values": {"filled_shells": {"Ni 3d": {"electrons_per_atom": 8.7, "centre_eV": -2.17, "lower_mark_eV": -4.3, "upper_mark_eV": -0.7}, "Rh 4d": {"electrons_per_atom": 8.2, "centre_eV": -3.12, "lower_mark_eV": -5.5, "upper_mark_eV": -0.7}}, "states_at_the_fermi_level_per_eV_per_atom": 1.33, "mean_states_per_eV_per_atom_in_ranges_from_the_fermi_level": {"−1.5 to 0 eV": 1.42, "−0.3 to 0 eV": 1.25, "0 to 0.3 eV": 1.41, "0 to 1.5 eV": 0.96}, "shares_at_the_fermi_level_percent": {"Rh 4d": 78, "Ni 3d": 18, "the rest": 4}, "states_at_the_fermi_level_per_eV_per_atom_of_its_element": {"Ni 3d": 1.2, "Rh 4d": 1.29}}, "structure": {"cell": {"a": 2.67, "b": 3.741, "c": 13.24}, "sites": [["Ni", "2a", 0, 0, 0], ["Rh", "4i", 0, 0, 0.1977], ["Rh", "4i", 0, 0, 0.4032]], "relaxed_in": "r²SCAN", "starting_structure": "a calculated one from the Alexandria database"}, "ground_state": {"method": "r²SCAN", "program": "our DFT code", "energy_above_hull_meV_per_atom": 30, "magnetic_order": "ferromagnetic"}, "notes_on_the_results": {"notes": ["Within 1.5 eV of the Fermi level the density of states, per eV and atom and averaged over about 0.1 eV, is highest (1.64) at −1.20 eV. Within 1.5 eV of the Fermi level it is lowest (0.25) at +1.45 eV."]}, "run_times": {"this_property": ["Our DFT code, r²SCAN single point with density of states (5 atoms, 13×13×13 k-mesh, 25×25×25 k-mesh for the density of states, spin-polarised): 2.8 min on 16 vCPUs (Intel Xeon)."]}}